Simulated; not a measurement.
{"formula": "(H3O)Cl·H2O", "space_group": "P2_1/c", "property": "Bader charges", "method": {"name": "r²SCAN+rVV10, with Bader's analysis of the density", "program": "our DFT code", "known_error": "In our tests on over 100 crystals, our DFT code's and VASP's mean charges of an element differed by 0.01 e in the median, and by about 0.3 e at most, in perchlorates, where our DFT code's match a calculation with all the electrons."}, "notes": ["Sites are numbered by element in the order of the structure's list, and are given only where an element's atoms differ by 0.05 e or more.", "A Bader charge is not an oxidation state: in a salt it's usually smaller, and in an alloy it also counts how the atoms share the space.", "Our own script averages the atoms' charges, and gives any maximum of the density on a bond between two like atoms of a non-metal or metalloid to those atoms.", "The remaining notes are on the crystal's structure and ground state.", "In a crystal of molecules, the gap in r²SCAN+rVV10 was typically 35 to 45% narrower than by G₀W₀ in our tests."], "values": {"mean_charges_e": {"O": -1.25, "H": 0.64, "Cl": -0.73}, "charges_of_unlike_sites_e": {"H1": 0.69, "H2": 0.64, "H3": 0.64, "H4": 0.63, "H5": 0.63}, "mean_basin_volumes_Å3": {"O": 17.8, "H": 1.7, "Cl": 31.4}}, "structure": {"cell": {"a": 3.848, "b": 11.877, "c": 6.743, "beta": 100.82}, "sites": [["O", "4e", 0.079, 0.1243, 0.0238], ["O", "4e", 0.1734, 0.5552, 0.1971], ["H", "4e", 0.0483, 0.5955, 0.3522], ["H", "4e", 0.1028, 0.6468, 0.5961], ["H", "4e", 0.23, 0.1915, 0.0675], ["H", "4e", 0.2577, 0.6017, 0.0959], ["H", "4e", 0.2775, 0.0198, 0.6942], ["Cl", "4e", 0.4584, 0.6744, 0.8473]], "relaxed_in": "r²SCAN+rVV10", "starting_structure": "a measured one from the Crystallography Open Database"}, "ground_state": {"method": "r²SCAN+rVV10", "program": "our DFT code", "energy_above_hull_meV_per_atom": 2, "magnetic_order": "none"}, "run_times": {"this_property": ["Our DFT code, r²SCAN+rVV10 single point with Bader charges (32 atoms, 140 k-points): 17 s on 16 vCPUs (AMD EPYC)."]}}